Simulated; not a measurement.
{"formula": "CsSbSe2", "space_group": "P2_1/c", "property": "the band gap in LAK, TASK, mTASK or HLE17, semilocal stand-ins for a hybrid", "method": {"name": "a meta-GGA made for gaps, starting from the crystal as relaxed in r²SCAN+rVV10", "program": "VASP 6.6.1", "settings": {"functional": "HLE17"}, "run_in": "HLE17", "in_general": "Each meta-GGA is self-consistent on the ground state's structure and magnetic order, without spin–orbit coupling. Against measured gaps, our mean signed errors for s–p semiconductors and for insulators over 4.5 eV were: TASK +0.1 and −0.5 eV, mTASK +0.4 and +0.5, LAK −0.2 and −2.4, HLE17 −0.3 and −1.7, and r²SCAN −0.6 and −2.5. All were low for oxides with empty d shells, and TASK averaged −0.7 in oxides and fluorides. VASP gives the levels, and our own scripts find the band edges. Any check in GPAW calls Libxc through a wrapper of our own for LAK and HLE17, and makes some of its PAW files afresh.", "caveats": ["HLE17's authors scaled its exchange and correlation empirically, partly to match semiconductors' measured band gaps, and this crystal may have been among those used."]}, "structure": {"cell": {"a": 7.569, "b": 10.193, "c": 7.477, "beta": 102.74}, "sites": [["Cs", "4e", 0.1655, 0.5614, 0.2881], ["Sb", "4e", 0.4096, 0.1692, 0.369], ["Se", "4e", 0.1725, 0.2477, 0.5453], ["Se", "4e", 0.3233, 0.5699, 0.7964]], "relaxed_in": "r²SCAN+rVV10", "starting_structure": "a measured one from the Crystallography Open Database"}, "values": {"band_gap_in_HLE17_in_eV": 1.61, "excess_of_the_least_direct_gap_over_the_band_gap_in_HLE17_in_eV": 0.16}, "notes_on_the_results": {"notes": ["Band gap in HLE17, by VASP, on the structure that r²SCAN+rVV10 gave: 1.61 eV, indirect, from a point near k = (0.07, 0, 0.33) to the zone-boundary point k = (0.5, 0, 0). The least direct gap is 1.77 eV, at the zone-boundary point k = (0.5, 0, 0). Here k is in the reciprocal axes of the conventional cell.", "Band gap in r²SCAN+rVV10 itself, by our DFT code in the ground state: 1.54 eV, indirect, from a point near k = (0.01, 0, 0.37) to the zone-boundary point k = (0.5, 0, 0)."]}, "run_times": {"this_calculation": ["VASP, HLE17 ground state and band-edge search (16 atoms, 16 k-points): 11 min on 16 vCPUs (AMD EPYC)."]}}